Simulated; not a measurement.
{"formula": "CoAl12", "space_group": "Im-3", "property": "plasma frequency and Fermi velocity", "method": {"name": "r²SCAN", "program": "The DFT code and BoltzTraP2 26.3.1", "known_error": "In our tests on 28 metals, its plasma frequencies missed the measured ones by 13% in the median and were mostly too high, most of all in the magnets Fe and FeSn, at 1.7 and 2.6 times the measured."}, "notes": ["BoltzTraP2 interpolated the bands from 396 irreducible k-points. The sums over the Fermi surface are at 300 K, without spin–orbit coupling. The plasma frequency is Drude's, unscreened. All electrons are taken to have one mean free path λ, which isn't calculated. Correlations that make electrons heavier are left out.", "The remaining notes are on the crystal's structure and ground state.", "r²SCAN puts the magnetic metals Cr, Fe and Co too low in energy beside many of their compounds, so one that has been made can seem unstable, most of all where that element is among its competing phases."], "structure": {"cell": {"a": 7.417}, "sites": [["Co", "2a", 0, 0, 0], ["Al", "24g", 0, 0.1873, 0.3053]], "relaxed_in": "r²SCAN", "starting_structure": "a guess, made by putting other elements into another crystal's structure, and relaxing or resizing it with learned potentials"}, "values": {"plasma_frequency_eV": 6.08, "rms_fermi_velocity_1e5_m_per_s": 7.63, "resistivity_times_mean_free_path_1e-16_ohm_m2": 11.2}, "ground_state": {"method": "r²SCAN", "program": "dft", "energy_above_hull_meV_per_atom": 67, "magnetic_order": "none"}, "notes_on_the_results": {"notes": ["On their own k-mesh, these sums have 0.38 states per eV and atom at the Fermi level."]}, "run_times": {"this_property": ["r²SCAN single point with band energies, 2 runs (13 atoms, 6×6×6 k-mesh): 8 s (bands at 35 k-points) and 21 s (bands at 61 k-points) on 4 vCPUs.", "r²SCAN single point with band energies, 5 runs (13 atoms, 6×6×6 k-mesh): from 8 s (bands at 159 k-points) to 12 s (bands at 396 k-points) on 16 vCPUs (AMD EPYC), summing to 53 s.", "BoltzTraP2, band interpolation and Boltzmann transport, 4 runs (13 atoms, 6 bands): from 12 s (35 irreducible k-points) to 17 s (396 irreducible k-points) on 4 vCPUs (AMD EPYC), summing to 56 s.", "Together these used 20 vCPU-minutes."]}}